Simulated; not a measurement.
{"formula": "LaNbO4", "space_group": "I4_1/amd", "property": "refractive index and optical absorption", "method": {"name": "r²SCAN by independent particles, moved to HSE06's gap, without excitons, local fields, phonons or spin–orbit coupling", "program": "dft", "known_error": "In our tests on 54 crystals with direct gaps over 1.2 eV, it missed the refractive index measured below the gap by 3% on average, while Abbe numbers were about a quarter too high, and absorption near the edge was often only half the measured."}, "notes": ["r²SCAN misplaces the f levels of La, so the transitions from or to them are unreliable.", "The onsets share the error of HSE06's gap. In our tests on 35 oxides of early transition metals to which it gave over 4 eV, HSE06's gap was always wider than the measured one, mostly an edge of absorption, by 1.0 eV on average.", "The remaining notes are on the crystal's structure and ground state.", "In a wide-gap oxide of Ti, V, Nb, Ta, Mo or W, the gap in r²SCAN is typically 0 to 15% below the measured edge of absorption, by our tests."], "caution": "The crystal's structure or ground state is in some doubt; see the notes after the results.", "structure": {"origin_choice": 2, "cell": {"a": 7.589, "c": 6.881}, "sites": [["La", "4a", 0, 0.75, 0.125], ["Nb", "4b", 0, 0.25, 0.375], ["O", "16h", 0, 0.0657, 0.1996]], "relaxed_in": "r²SCAN", "starting_structure": "a calculated one from the Alexandria database"}, "values": {"refractive_index_at_long_wavelengths": 1.93, "electronic_permittivity": 3.74, "refractive_index_at_589_nm": 1.97, "refractive_index_at_589_nm_by_polarisation": {"across c": 1.92, "along c": 2.06}, "birefringence_at_long_wavelengths": 0.137, "birefringence_at_589_nm": 0.146, "abbe_number": 38, "onset_of_direct_absorption_at_1_per_μm_eV": 6.04, "onset_above_band_gap_eV": 0.3, "onset_of_direct_absorption_at_10_per_μm_eV": 6.39, "direct_absorption_at_589_nm_per_μm": 0, "efficiency_of_an_ideal_solar_cell_0.5_μm_thick_by_direct_absorption_percent": 0.0}, "measured": ["Measured on LaNbO4 (C2/c): refractive index 2.2 (at 589 nm, greatest principal value).", "Measured on LaNbO4 (fergusonite, C2/c): refractive index 2.187 (single crystal, greatest principal value).", "Measured on LaNbO4 (fergusonite, C2/c): refractive index 2.094 (single crystal, middle principal value).", "Measured on LaNbO4 (C2/c): refractive index 2.105 (at 589 nm, middle principal value).", "Measured on LaNbO4 (C2/c): refractive index 2.087 (at 589 nm, least principal value)."], "ground_state": {"method": "r²SCAN", "program": "dft", "energy_above_hull_meV_per_atom": 77, "magnetic_order": "none"}, "notes_on_the_results": {"notes": ["Every transition is moved up by 1.04 eV, which makes the least direct gap 5.84 eV, as in HSE06. The band gap in HSE06 is 5.74 eV, and without phonons nothing is absorbed between the two.", "The transition across r²SCAN's least direct gap, at Γ, is forbidden or nearly so: its Kane energy 2|p|²/m is under 0.01 eV. The first transition at that point whose mean Kane energy is 1 eV or more lies 0.23 eV higher.", "Some polarisation reaches 1 per μm at 6.01 eV, and at 6.17 eV all of them do, a spread of 0.16 eV. By axis, it is first reached at 6.01 eV across c and 6.17 eV along c.", "Up to 13 eV, the mean ε₂, smoothed by 0.1 eV, has peaks of 5.9 at 6.9 eV, 5.3 at 7.4 eV and 6.9 at 10.0 eV.", "The remaining notes are on the crystal's structure and ground state.", "The crystal lies 77 meV per atom above another structure of this formula, a measured one (COD 1525401) in space group C2/c."]}, "run_times": {"this_property": ["HSE06 single point with band energies (12 atoms, 3×3×3 k-mesh, bands at 4 k-points): 10 s on 16 vCPUs (AMD EPYC).", "r²SCAN single point with independent-particle optics (12 atoms, 5×5×5 k-mesh, 123 bands, k·p interpolation between the k-points): 47 s on 4 vCPUs (AMD EPYC).", "r²SCAN single point with independent-particle optics (12 atoms, 5×5×5 k-mesh, 1 k-point for the optics, 60 empty bands): 11 s on 4 vCPUs (AMD EPYC).", "Together these used 6.5 vCPU-minutes."]}}